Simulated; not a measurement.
{"series": "Re in silicides, on a metal's site", "what_changes": "the host", "about": "These values are gathered from the members' own records, and the series may have further members that aren't given here. A pair of members is compared in the methods that have both. The methods disagree on it if two put it in opposite orders, each by more than any stated margin, and it's otherwise too close to tell if one is within that margin. Signs are counted likewise. A percentage is null where the mean size is within the margin. Agreement between methods doesn't show that they're right.", "quantities": [{"quantity": "the solution energy from the guest's element, with the replaced atom going to its own pure element, in eV", "methods_and_checks": [{"for": ["C49 TiSi₂ (Ti site)", "TiSi (Ti site)", "TiSi₂ (Ti site)", "Ti₅Si₃ (Ti site)", "CoSi₂ (Co site)", "NiSi₂ (Ni site)", "Ni₂Si (Ni site)", "Ni₃Si (Ni site)", "ZrSi₂ (Zr site)", "NbSi₂ (Nb site)", "MoSi₂ (Mo site)", "Mo₃Si (Mo site)", "CsCl-type RuSi (Ru site)", "RhSi (Rh site)", "Pd₂Si (Pd site)", "TaSi₂ (Ta site)", "WSi₂ (W site)", "IrSi (Ir site)"], "about": "Calculated in the DFT code at 0 K, at r²SCAN's structures, which began from a learned potential's search. The other methods are single points. These solution energies haven't been checked against measurements."}, {"for": ["VSi₂ (V site)", "CoSi (Co site)"], "about": "The other methods are single points. These solution energies haven't been checked against measurements."}], "members": [{"member": "C49 TiSi₂ (Ti site)", "r²SCAN": 2.4, "PBEsol": 2.38, "RPBE": 2.26, "optB86b-vdW": 2.38}, {"member": "TiSi (Ti site)", "r²SCAN": 1.8, "PBEsol": 1.77, "RPBE": 1.75, "optB86b-vdW": 1.81}, {"member": "TiSi₂ (Ti site)", "r²SCAN": 0.42, "PBEsol": 0.46, "RPBE": 0.48, "optB86b-vdW": 0.55}, {"member": "Ti₅Si₃ (Ti site)", "r²SCAN": 0.08, "PBEsol": 0.15, "RPBE": 0.18, "optB86b-vdW": 0.22}, {"member": "VSi₂ (V site)"}, {"member": "CoSi (Co site)"}, {"member": "CoSi₂ (Co site)", "r²SCAN": 2.22, "PBEsol": 2.61, "RPBE": 2.25, "optB86b-vdW": 2.45}, {"member": "NiSi₂ (Ni site)", "r²SCAN": 0.45, "PBEsol": 0.77, "RPBE": 0.7, "optB86b-vdW": 0.74}, {"member": "Ni₂Si (Ni site)", "r²SCAN": 1.01, "PBEsol": 1.16, "RPBE": 0.95, "optB86b-vdW": 1.03}, {"member": "Ni₃Si (Ni site)", "r²SCAN": 1.62, "PBEsol": 1.71, "RPBE": 1.5, "optB86b-vdW": 1.62}, {"member": "ZrSi₂ (Zr site)", "r²SCAN": 3.43, "PBEsol": 3.34, "RPBE": 3.21, "optB86b-vdW": 3.35}, {"member": "NbSi₂ (Nb site)", "r²SCAN": 0.91, "PBEsol": 0.88, "RPBE": 0.9, "optB86b-vdW": 0.93}, {"member": "MoSi₂ (Mo site)", "note": "Its own record lists a doubt.", "r²SCAN": 0.28, "PBEsol": 0.36, "RPBE": 0.35, "optB86b-vdW": 0.36}, {"member": "Mo₃Si (Mo site)", "r²SCAN": 0.42, "PBEsol": 0.48, "RPBE": 0.45, "optB86b-vdW": 0.47}, {"member": "CsCl-type RuSi (Ru site)", "r²SCAN": 0.67, "PBEsol": 0.69, "RPBE": 0.7, "optB86b-vdW": 0.67}, {"member": "RhSi (Rh site)", "r²SCAN": 1.64, "PBEsol": 1.61, "RPBE": 1.58, "optB86b-vdW": 1.59}, {"member": "Pd₂Si (Pd site)", "r²SCAN": 2.22, "PBEsol": 2.43, "RPBE": 2.15, "optB86b-vdW": 2.29}, {"member": "TaSi₂ (Ta site)", "r²SCAN": 0.82, "PBEsol": 0.8, "RPBE": 0.82, "optB86b-vdW": 0.84}, {"member": "WSi₂ (W site)", "note": "Its own record lists a doubt.", "r²SCAN": 0.0, "PBEsol": 0.11, "RPBE": 0.1, "optB86b-vdW": 0.12}, {"member": "IrSi (Ir site)", "r²SCAN": 1.46, "PBEsol": 1.35, "RPBE": 1.4, "optB86b-vdW": 1.4}]}, {"quantity": "the migration barrier of the guest and a vacancy as a pair, along the easiest direction, in eV"}, {"quantity": "the activation energy at a fixed concentration of vacancies, in eV"}, {"quantity": "the binding energy of the lowest pair of the guest and a vacancy, positive where they attract, in eV"}]}